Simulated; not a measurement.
{"formula": "NiAu2Zn", "space_group": "Fm-3m", "property": "Bader charges", "method": {"name": "r²SCAN, with Bader's analysis of the density", "program": "our DFT code", "known_error": "In our tests on over 100 crystals, our DFT code's and VASP's mean charges of an element differed by 0.01 e in the median, and by about 0.3 e at most, in perchlorates, where our DFT code's match a calculation with all the electrons."}, "notes": ["A Bader charge is not an oxidation state: in a salt it's usually smaller, and in an alloy it also counts how the atoms share the space.", "Our own script averages the atoms' charges, and gives any maximum of the density on a bond between two like atoms of a non-metal or metalloid to those atoms.", "Electrons between the atoms, as in an electride, count as an atom's unless the density has a maximum there.", "The values leave out spin–orbit coupling."], "structure": {"cell": {"a": 6.164}, "sites": [["Ni", "4a", 0, 0, 0], ["Au", "8c", 0.25, 0.25, 0.25], ["Zn", "4b", 0.5, 0.5, 0.5]], "relaxed_in": "r²SCAN", "starting_structure": "a calculated one from the Alexandria database"}, "values": {"mean_charges_e": {"Ni": 0.29, "Au": -0.48, "Zn": 0.68}, "mean_basin_volumes_Å3": {"Ni": 11.1, "Au": 18.5, "Zn": 10.5}}, "ground_state": {"method": "r²SCAN", "program": "our DFT code", "energy_above_hull_meV_per_atom": 55, "magnetic_order": "none"}, "notes_on_the_results": {"notes": ["The remaining notes are on the crystal's structure and ground state.", "Another structure of this formula, one built by analogy in space group P4/mmm, lies 33 meV per atom below the crystal."]}, "run_times": {"this_property": ["Our DFT code, r²SCAN single point with Bader charges (4 atoms, 15×15×15 k-mesh): 26 s on 4 vCPUs (Intel Xeon)."]}}